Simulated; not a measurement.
{"formula": "Ti3O3N2", "space_group": "Cm", "property": "Seebeck coefficient against doping and temperature", "of": {"carriers": "holes"}, "method": {"name": "Boltzmann equation at a constant relaxation time, on r²SCAN's bands with spin–orbit coupling", "program": "The DFT code and BoltzTraP2 26.3.1", "known_error": "In our only tests with gaps over 1 eV in r²SCAN, on three oxides and TiCoSb, whose gaps reach 2.2 eV, it fell short of all 14 measured coefficients, typically by a third. Our checks add no k-points between the lines that a note describes, so a value can occasionally be off by several times what they show, above all where many bands cross near an edge, as in a supercell."}, "notes": ["Each mass is that of one parabolic band with as many holes and the same conductivity or Seebeck coefficient.", "The values without an axis are for grains of all orientations side by side. In so low a symmetry the axes are the conductivity's principal ones, which are found anew at each doping and temperature.", "While one sign of carrier conducts, the coefficient depends on how the relaxation time changes with energy, and not on its length. The second set of values has scattering in proportion to the density of states, which in doped crystals missed measurements by more, nearly always falling short, and sometimes had the wrong sign.", "Doping only moves the Fermi level in the static crystal's bands, which is crude at 10²¹ per cm³. Phonon drag and polarons are left out, and whether the crystal can be so doped or so heated isn't calculated.", "The remaining notes are on the crystal's structure and ground state.", "The gap in r²SCAN is typically 20 to 30% too narrow, by our tests."], "caution": "Some of these results are doubtful; see the notes after them.", "values": {"net_doping_per_cm3": [1e+18, 1e+19, 1e+20, 1e+21], "seebeck_coefficient_microvolt_per_K": {"300 K": [653, 455, 265, 110], "600 K": [775, 576, 380, 200], "900 K": [834, 636, 438, 247]}, "seebeck_coefficient_with_scattering_by_density_of_states_microvolt_per_K": {"300 K": [550, 353, 166, 42], "600 K": [687, 489, 294, 133], "900 K": [776, 578, 382, 207]}, "seebeck_coefficient_by_axis_microvolt_per_K": {"best conducting": {"300 K": [660, 462, 272, 122], "600 K": [795, 597, 401, 222], "900 K": [855, 656, 459, 267]}, "second": {"300 K": [626, 428, 240, 93], "600 K": [748, 550, 354, 175], "900 K": [807, 609, 412, 222]}, "third": {"300 K": [688, 490, 292, 104], "600 K": [751, 552, 354, 159], "900 K": [791, 593, 394, 198]}}, "conductivity_over_relaxation_time_1e18_per_ohm_m_s": {"300 K": [0.014, 0.14, 1.3, 9.2], "600 K": [0.0088, 0.088, 0.86, 7.6], "900 K": [0.0073, 0.073, 0.72, 6.8]}, "conductivity_over_relaxation_time_by_axis_1e18_per_ohm_m_s": {"best conducting": {"300 K": [0.021, 0.21, 2.0, 14], "600 K": [0.015, 0.15, 1.4, 13], "900 K": [0.013, 0.13, 1.3, 13]}, "second": {"300 K": [0.014, 0.14, 1.3, 7.6], "600 K": [0.0072, 0.072, 0.7, 5.7], "900 K": [0.0053, 0.053, 0.52, 4.7]}, "third": {"300 K": [0.0068, 0.068, 0.68, 5.6], "600 K": [0.0045, 0.045, 0.44, 3.7], "900 K": [0.0031, 0.031, 0.31, 2.7]}}, "undoped_seebeck_coefficient_microvolt_per_K": {"900 K": -554}, "undoped_seebeck_coefficient_with_scattering_by_density_of_states_microvolt_per_K": {"900 K": -982}, "undoped_seebeck_coefficient_by_axis_microvolt_per_K": {"best conducting": {"900 K": -692}, "second": {"900 K": -225}, "third": {"900 K": 256}}, "undoped_conductivity_over_relaxation_time_1e18_per_ohm_m_s": {"900 K": 6.3e-05}, "undoped_conductivity_over_relaxation_time_by_axis_1e18_per_ohm_m_s": {"best conducting": {"900 K": 0.00015}, "second": {"900 K": 3.1e-05}, "third": {"900 K": 1.2e-05}}, "undoped_carriers_of_each_sign_per_cm3": {"900 K": 2200000000000000.0}, "fermi_level_below_the_valence_band_top_eV": {"300 K": [-0.13, -0.07, -0.01, 0.08], "600 K": [-0.34, -0.22, -0.1, 0.04], "900 K": [-0.56, -0.39, -0.21, -0.01]}, "conductivity_mass_in_electron_masses": {"300 K": [2.0, 2.0, 2.2, 3.0], "600 K": [3.2, 3.2, 3.3, 3.7], "900 K": [3.9, 3.9, 3.9, 4.1]}, "seebeck_mass_in_electron_masses": {"300 K": [3.4, 3.4, 3.6, 4.1], "600 K": [4.4, 4.4, 4.5, 4.8], "900 K": [4.7, 4.7, 4.7, 4.8]}, "highest_power_factor_over_relaxation_time_1e10_W_per_m_K2_s": {"300 K": 12, "600 K": 30, "900 K": 42}, "doping_at_that_power_factor_per_cm3": {"300 K": 5e+20, "600 K": 1e+21, "900 K": 1e+21}, "seebeck_coefficient_at_that_power_factor_microvolt_per_K": {"300 K": 156, "600 K": 200, "900 K": 247}, "gap_of_these_bands_eV": 1.96}, "structure": {"cell": {"a": 9.694, "b": 3.821, "c": 9.836, "beta": 90.53}, "sites": [["Ti", "2a", 0, 0, 0], ["Ti", "2a", 0.0014, 0, 0.3748], ["Ti", "2a", 0.0543, 0, 0.6832], ["Ti", "2a", 0.6549, 0, 0.1916], ["Ti", "2a", 0.7138, 0, 0.4907], ["Ti", "2a", 0.7195, 0, 0.8739], ["O", "2a", 0.5389, 0, 0.0047], ["O", "2a", 0.6077, 0, 0.6855], ["O", "2a", 0.807, 0, 0.0492], ["O", "2a", 0.8089, 0, 0.3159], ["O", "2a", 0.8961, 0, 0.8117], ["O", "2a", 0.9017, 0, 0.5518], ["N", "2a", 0.0918, 0, 0.1791], ["N", "2a", 0.1591, 0, 0.8622], ["N", "2a", 0.1647, 0, 0.5137], ["N", "2a", 0.5487, 0, 0.3611]], "relaxed_in": "r²SCAN", "starting_structure": "a calculated one from the Alexandria database"}, "ground_state": {"method": "r²SCAN", "program": "dft", "energy_above_hull_meV_per_atom": 10, "magnetic_order": "none"}, "notes_on_the_results": {"notes": ["The bands have a gap of 1.96 eV, against a gap of 1.96 eV without spin–orbit coupling.", "Within 0.3 eV of their top, the valence bands have maxima at Γ (one valley), at a point near k = (0, 0.2, 0) (2 valleys, 0.02 eV lower), at a point near k = (0, 0.09, 0) (2 valleys, 0.16 eV lower) and at a point near k = (0.86, 0.18, −0.44) (2 valleys, 0.18 eV lower). Here k is in the reciprocal axes of the conventional cell. Valleys with a barrier of under 15 meV between them count as one. Where two bands cross, the interpolation can make the crossing look like a valley.", "The sums count the calculated bands' states within 1.2 eV of the band edges, with BoltzTraP2's limit on the Fermi function's argument (fd._FD_XMAX) set to 60. For the second set, our script finds the mean squared velocity at each energy in bins of 0.005 meV, on up to eight randomly shifted k-meshes.", "BoltzTraP2 interpolated the bands from 661 k-points that symmetry leaves distinct, and misses further points near the edges by about 1 meV. The crystal's lattice planes lie up to 9.8 Å apart, so each k-point near a band edge was put on a line of 12 across the zone, at right angles to those planes. As a check, the sums were repeated with lines of half as many, and with a Fourier series that is smoother from one line to the next, each time with other random shifts. That changes the given tables of Seebeck coefficients and conductivities by 2% or less, with a coefficient's size taken as at least 86 μV/K and at most 500.", "The undoped values hang on the gap, and the coefficient above all on the assumption that electrons and holes have the same relaxation time. At 900 K they hold only for a perfect crystal, since a real one's defects can outnumber so few carriers. At 300 and 600 K so few carriers cross the gap that they aren't given.", "The highest power factor is sought among the dopings of 10¹⁷ to 10²¹ per cm³ that give the coefficient the carriers' own sign, and leave the Fermi level within 0.5 eV of the gap. At 600 and 900 K it is still rising at one of those limits."]}, "run_times": {"this_property": ["r²SCAN+SOC single point with band energies, 2 runs (16 atoms, 48 k-points): 32 s (bands at 69 k-points) and 57 s (bands at 196 k-points) on 16 vCPUs (AMD EPYC).", "r²SCAN+SOC single point with band energies, 2 runs (16 atoms, 48 k-points, bands at 221 k-points): 1.7 to 1.9 min each on 16 vCPUs (Intel Xeon).", "BoltzTraP2, band interpolation and Boltzmann transport, 3 runs (16 atoms, 26 bands): from 34 s (661 irreducible k-points) to 39 s (334 irreducible k-points) on 4 vCPUs (AMD EPYC), summing to 1.8 min.", "BoltzTraP2, band interpolation and search for valleys (16 atoms, 26 bands, 225 irreducible k-points): 3 s on 4 vCPUs (Intel Xeon).", "Together these used 89 vCPU-minutes."]}}